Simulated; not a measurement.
{"formula": "LaRuGa", "space_group": "P4/nmm", "property": "Mössbauer parameters", "of": {"nucleus": "99Ru"}, "method": {"name": "r²SCAN", "program": "dft", "known_error": "In our tests its isomer shifts missed 11 measured ones by 0.06 mm/s on average, of a range of 1.9."}, "notes": ["The parameters are for atoms at rest. Velocities are for the γ ray of 89.4 keV. The coupling is eQVzz, for the excited level's tabulated quadrupole moment Q of +231 mb (Stone, IAEA, INDC(NDS)-0833, 2021).", "The isomer shift is against Ru metal, from the density at the nucleus by a straight line that is fitted to the measured shifts of 11 sites. Four of those are complex ions, which we calculated in salts of our own choice. We haven't compared this nucleus's calculated couplings with measured ones."], "caution": "The crystal's structure or ground state is in some doubt; see the notes after the results.", "structure": {"origin_choice": 2, "cell": {"a": 4.491, "c": 6.828}, "sites": [["La", "2c", 0.25, 0.25, 0.2898], ["Ru", "2a", 0.75, 0.25, 0], ["Ga", "2c", 0.25, 0.25, 0.82]], "relaxed_in": "r²SCAN", "starting_structure": "a guess, made by putting other elements into another crystal's structure, and relaxing or resizing it with learned potentials"}, "values": {"sites": {"Ru": {"isomer_shift_mm_per_s": -0.35, "quadrupole_coupling_mm_per_s": 0.88, "Vzz_1e21_V_per_m2": 11.4, "asymmetry": 0, "Vzz_axis": "along c"}}}, "ground_state": {"method": "r²SCAN", "program": "dft", "energy_above_hull_meV_per_atom": 0, "magnetic_order": "none"}, "notes_on_the_results": {"notes": ["By Löwdin's projections, Ru's d orbitals hold 7.46 electrons, and dxy + dx²−y² − (dxz + dyz)/2 − dz² is −0.22, with z along the axis of Vzz. These counts move charge from anions to cations, so they compare only between sites with like neighbours, and to about 0.03 electron. A positive imbalance makes Vzz more positive, but uneven p orbitals, which aren't counted, often outweigh it.", "The remaining notes are on the crystal's structure and ground state.", "Learned potentials relaxed some other structures of this formula and put them higher, and DFT didn't calculate them, so one may still be lower."]}, "run_times": {"this_property": ["r²SCAN single point with electric field gradients (6 atoms, 2,916 k-points): 14 s on 16 vCPUs (AMD EPYC).", "r²SCAN single point with electric field gradients (6 atoms, 1,372 k-points): 23 s on 4 vCPUs (AMD EPYC).", "r²SCAN single point (6 atoms, 640 k-points): 16 s on 4 vCPUs (AMD EPYC).", "Together these used 6.3 vCPU-minutes."]}}